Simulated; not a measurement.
{"formula": "Fe3V(PO4)6", "space_group": "R3", "property": "electric field gradients and quadrupole couplings", "method": {"name": "r²SCAN+U (U = 2.5 eV on Fe and 1 eV on V)", "program": "dft", "known_error": "In our tests on 74 crystals, none a known magnet or with a U, 83 quadrupole couplings lay typically 10% from the measured ones, but small ones can be far off, and in four salts with nearly degenerate d orbitals Fe's Mössbauer splittings were mostly 1.6 to 3 times too large."}, "notes": ["The gradients are for atoms at rest. Vzz is the tensor's principal value of largest size. A coupling is the size of eQVzz/h, for the isotope's tabulated quadrupole moment Q (Stone, IAEA, INDC(NDS)-0833, 2021). A site's number counts its element's sites in the structure's order.", "The gradients are those of the magnetic state, whose order, uneven filling of the orbitals or slight distortion can give a site a gradient or an asymmetry that the structure's symmetry forbids. Where it makes a site's atoms differ, the largest is given. An NQR line leaves out the hyperfine field of that order, which would split it.", "The remaining notes are on the crystal's structure and ground state.", "r²SCAN+U can choose the wrong magnetic order, or give one to a crystal that really has none."], "caution": "Some of these results are doubtful; see the notes after them.", "values": {"sites": {"Fe1": {"Vzz_1e21_V_per_m2": 0.46, "asymmetry": 0.0}, "Fe2": {"Vzz_1e21_V_per_m2": 0.67, "asymmetry": 0.0}, "Fe3": {"Vzz_1e21_V_per_m2": 0.2, "asymmetry": 0.0}, "V": {"Vzz_1e21_V_per_m2": 0.29, "asymmetry": 0.0, "Vzz_axis": "along c", "isotope": "51V", "quadrupole_coupling_size_MHz": 0.364, "highest_NQR_line_MHz": 0.078}, "P1": {"Vzz_1e21_V_per_m2": 1.78, "asymmetry": 0.6}, "P2": {"Vzz_1e21_V_per_m2": -1.72, "asymmetry": 0.94}, "O1": {"Vzz_1e21_V_per_m2": -7.83, "asymmetry": 0.74, "isotope": "17O", "quadrupole_coupling_size_MHz": 4.85, "highest_NQR_line_MHz": 1.34}, "O2": {"Vzz_1e21_V_per_m2": 9.26, "asymmetry": 0.19, "isotope": "17O", "quadrupole_coupling_size_MHz": 5.73, "highest_NQR_line_MHz": 1.71}, "O3": {"Vzz_1e21_V_per_m2": 8.92, "asymmetry": 0.99, "isotope": "17O", "quadrupole_coupling_size_MHz": 5.52, "highest_NQR_line_MHz": 1.46}, "O4": {"Vzz_1e21_V_per_m2": 8.19, "asymmetry": 0.34, "isotope": "17O", "quadrupole_coupling_size_MHz": 5.07, "highest_NQR_line_MHz": 1.49}, "O5": {"Vzz_1e21_V_per_m2": -7.6, "asymmetry": 0.76, "isotope": "17O", "quadrupole_coupling_size_MHz": 4.7, "highest_NQR_line_MHz": 1.29}, "O6": {"Vzz_1e21_V_per_m2": 8.39, "asymmetry": 0.85, "isotope": "17O", "quadrupole_coupling_size_MHz": 5.19, "highest_NQR_line_MHz": 1.41}, "O7": {"Vzz_1e21_V_per_m2": 9.85, "asymmetry": 0.2, "isotope": "17O", "quadrupole_coupling_size_MHz": 6.1, "highest_NQR_line_MHz": 1.82}, "O8": {"Vzz_1e21_V_per_m2": -6.98, "asymmetry": 0.92, "isotope": "17O", "quadrupole_coupling_size_MHz": 4.32, "highest_NQR_line_MHz": 1.16}}}, "structure": {"cell": {"a": 8.401, "c": 21.751}, "sites": [["Fe", "3a", 0, 0, 0], ["Fe", "3a", 0, 0, 0.2216], ["Fe", "3a", 0, 0, 0.5075], ["V", "3a", 0, 0, 0.7232], ["P", "9b", 0.0469, 0.6688, 0.7794], ["P", "9b", 0.0568, 0.3849, 0.2794], ["O", "9b", 0.0035, 0.8125, 0.0541], ["O", "9b", -0.0139, 0.814, 0.771], ["O", "9b", 0.0711, 0.2152, 0.5589], ["O", "9b", 0.0974, 0.23, 0.2697], ["O", "9b", 0.1274, 0.4831, 0.6166], ["O", "9b", 0.1875, 0.7357, 0.1225], ["O", "9b", 0.1516, 0.488, 0.339], ["O", "9b", 0.1828, 0.7331, 0.8326]], "relaxed_in": "r²SCAN+U (U = 2.5 eV on Fe and 1 eV on V)", "starting_structure": "a calculated one from the Alexandria database"}, "ground_state": {"method": "r²SCAN+U", "program": "dft", "energy_above_hull_meV_per_atom": 130, "magnetic_order": "ferrimagnetic"}, "notes_on_the_results": {"notes": ["By Löwdin's projections, V's d orbitals hold 3.04 electrons, and dxy + dx²−y² − (dxz + dyz)/2 − dz² is +0.02, with z along the axis of Vzz. These counts move charge from anions to cations, so they compare only between sites with like neighbours, and to about 0.03 electron. A positive imbalance makes Vzz more positive, but uneven p orbitals, which aren't counted, often outweigh it.", "At Fe1, Fe2, Fe3, P1, P2, O1, O2, O3, O4, O5, O6, O7 and O8, a coarser mesh of k-points may change the gradient by up to a quarter, or by 0.04 × 10²¹ V/m² where it is small.", "Where the asymmetry is near 1, Vzz's sign and axis say little.", "The remaining notes are on the crystal's structure and ground state.", "The Fe ions lie on a symmetry axis and, by a rough count from the net moment, may have their d level partly filled. Uniform strains that split it led to no clearly lower state, but no run started from a Jahn–Teller distortion that alternates from ion to ion. So r²SCAN+U could have missed a gap that needs such a distortion, or an order of the orbitals or charges.", "The electrons with a U may settle in several states, and this is the lowest that a search found in this cell.", "The ground state's Fermi level lies about 0.5 eV below a gap of about 1.4 eV, with 4 holes between them for every 34 atoms.", "The crystal comes out as a metal with its U, which suits insulators: a U favours moments, and an order of charges or orbitals that would open a gap can be missed."]}, "run_times": {"this_property": ["r²SCAN+U single point with electric field gradients, 2 runs (34 atoms, spin-polarised): 72 s (5×5×5 k-mesh) and 2.0 min (6×6×6 k-mesh) on 16 vCPUs (AMD EPYC).", "r²SCAN+U single point (34 atoms, 6×6×6 k-mesh, spin-polarised): 2.4 min on 16 vCPUs (AMD EPYC).", "Together these used 90 vCPU-minutes."]}}